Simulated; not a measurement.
{"formula": "ZnCoF5", "space_group": "P2_1/c", "property": "band gap", "method": {"name": "HSE06, without phonons or spin–orbit coupling", "program": "dft", "known_error": "In our tests on 44 magnetic insulators of 3d metals, HSE06 missed the measured gap, mostly an edge of absorption, by 0.7 eV on average, and was usually too wide."}, "notes": ["Excitations within a partly filled d shell can absorb light far below this gap.", "Coordinates of k are in the reciprocal axes of the conventional cell.", "The remaining notes are on the crystal's structure and ground state.", "r²SCAN+U can choose the wrong magnetic order, or give one to a crystal that really has none."], "values": {"band_gap_eV": 4.15, "gap_type": "indirect, but nearly direct", "valence_top_at": "zone-boundary point k = (0.5, 0, −0.5)", "conduction_bottom_at": "Γ", "least_direct_gap_eV": 4.17, "least_direct_gap_at": "zone-boundary point k = (0.5, 0, −0.5)", "sizes_of_the_largest_moments_within_atomic_spheres_μB": {"Co": 3.17, "F": 0.14}}, "structure": {"cell": {"a": 5.034, "b": 9.684, "c": 7.316, "beta": 111.18}, "sites": [["Zn", "4e", -0.0208, -0.0094, 0.2222], ["Co", "4e", 0.4211, 0.2484, 0.0871], ["F", "4e", 0.0976, 0.1183, 0.0427], ["F", "4e", 0.2338, 0.6522, 0.861], ["F", "4e", 0.1832, 0.109, 0.4637], ["F", "4e", 0.3612, 0.5944, 0.2999], ["F", "4e", 0.3886, 0.1814, 0.8276]], "relaxed_in": "r²SCAN+U (U = 2.3 eV on Co)", "starting_structure": "a calculated one from the Alexandria database"}, "ground_state": {"method": "r²SCAN+U", "program": "dft", "energy_above_hull_meV_per_atom": 40, "band_gap_eV": 2.44, "magnetic_order": "antiferromagnetic"}, "notes_on_the_results": {"notes": ["The remaining notes are on the crystal's structure and ground state.", "Another structure of this formula, one from the Materials Project in space group P-1, lies 7 meV per atom below the crystal."]}, "run_times": {"this_property": ["HSE06 single point with band energies (28 atoms, 24 k-points, bands at 8 k-points, spin-polarised): 3.0 min on 16 vCPUs (Intel Xeon)."]}}